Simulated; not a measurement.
{"formula": "Ba3Yb2MoO9", "space_group": "P-3m1", "property": "relaxed structure and formation energy", "method": {"name": "r²SCAN", "program": "our DFT code", "known_error": "On oxides and halides in our tests, it missed measured formation enthalpies by 0.07 eV per atom and volumes by 1% on average. Its competing phases and elements may have used any of our builds. Put on one zero, their energies agreed within 0.13 meV per atom in nine of ten, but about one magnetic run in fifty ended in another state."}, "notes": ["A learned potential took the relaxation's first steps, and DFT finished it. No distortion of lower symmetry was looked for, except any that an order of spins or orbitals brings, so the crystal may be unstable against one.", "The values with spin–orbit coupling rest on a further run, with no atom moved and the spins started along c. All the others leave it out. In our tests on six compounds, our DFT code and VASP differed by 0.01 eV per atom on average in the coupling's effect on the formation energy.", "The hull is built from a list of measured and predicted phases of these elements, in the same method. Most of those were relaxed by a learned potential and then loosely by DFT, which in a few left the potential's cell as it was.", "In our tests the cohesive energies of 22 transition metals missed by 0.4 eV per atom on average, and a compound carries its elements' errors in proportion.", "A label such as Ba1 counts that element's sites, in the structure's order.", "The formation energy is relative to bcc Ba, fcc Yb, bcc Mo and O₂ molecules.", "Our list of phases has no other structure of this formula, so none was compared.", "r²SCAN binds trivalent Yb too weakly, by about 0.6 eV for each Yb atom beyond its usual error, and divalent YbCl₂ by 0.4, in our tests against measurement. It also puts Yb's filled 4f levels too high, which narrows the gap of a compound of divalent Yb or closes it.", "Its gap is called direct or indirect in the zone of the magnetic cell, which is 4 times as large as the crystal's primitive cell and folds its bands.", "Beside the open 4f shell of trivalent Ce, Eu or Yb, the gap in r²SCAN usually opens at the 4f levels, and was 4 to 8 times too narrow in our tests on five oxides.", "With spin–orbit coupling a gap in r²SCAN is usually too narrow, so it needn't be nearer the real one than the gap without.", "r²SCAN can choose the wrong magnetic order, or give one to a crystal that really has none."], "caution": "Some of these results are doubtful; see the notes after them.", "values": {"formation_energy_eV_per_atom": -3.068, "energy_above_hull_meV_per_atom": 0, "cohesive_energy_eV_per_atom": 5.83, "band_gap_eV": 0.83, "gap_is_direct": false, "least_direct_gap_eV": 0.84, "density_g_per_cm3": 7.35, "volume_Å3_per_atom": 15.04, "magnetic_order": "antiferromagnetic", "kind_of_order_is_decided_in_this_method": false, "net_moment_μB_per_formula_unit": 0.0, "formation_energy_with_spin_orbit_eV_per_atom": -3.085, "band_gap_with_spin_orbit_eV": 0.67, "dimensions_of_bonding": 3, "is_polar": false, "nearest_neighbours_Å": {"Mo–O": 1.93, "Yb–O": 2.12, "Ba–O": 2.9}, "neighbours": {"Ba1": "12 O (6 at 2.98 and 6 at 3.01 Å) [BaO₁₂ cuboctahedron]", "Ba2": "12 O (3 at 2.90, 6 at 3.00 and 3 at 3.05 Å) [BaO₁₂ cuboctahedron]", "Yb": "6 O (3 at 2.12 and 3 at 2.29 Å) [YbO₆ octahedron]", "Mo": "6 O at 1.93 Å [MoO₆ octahedron]", "O1": "2 Yb at 2.12 Å (180° apart) and 4 Ba (2 at 2.90 and 2 at 2.98 Å)", "O2": "1 Mo at 1.93 Å, 1 Yb at 2.29 Å and 4 Ba (2 at 3.00, 1 at 3.01 and 1 at 3.05 Å)"}, "shortest_distances_of_other_pairs_Å": {"Ba–Yb": 3.57, "Ba–Mo": 3.66}, "lowest_mixture_of_other_formulas": [{"formula": "Ba2MoO5", "space_group": "Pna2_1", "share_of_atoms": 0.533, "formation_energy_eV_per_atom": -2.823, "structure_is_by_analogy": true}, {"formula": "BaYb2O4", "space_group": "Pnma", "share_of_atoms": 0.467, "formation_energy_eV_per_atom": -3.294, "structure_is_from": "the Materials Project"}], "energy_above_that_mixture_meV_per_atom": -25}, "structure": {"cell": {"a": 5.968, "c": 7.312}, "sites": [["Ba", "1a", 0, 0, 0], ["Ba", "2d", "1/3", "2/3", 0.3193], ["Yb", "2d", "1/3", "2/3", 0.8314], ["Mo", "1b", 0, 0, 0.5], ["O", "3e", 0.5, 0, 0], ["O", "6i", 0.1531, 0.8469, 0.6503]], "relaxed_in": "r²SCAN", "before_relaxation": {"source": "a guess, made by putting other elements into another crystal's structure, and relaxing or resizing it with learned potentials", "space_group": "P-3m1", "cell": {"a": 5.965, "c": 7.3}, "sites": [["Ba", "1a", 0, 0, 0], ["Ba", "2d", "1/3", "2/3", 0.3178], ["Yb", "2d", "1/3", "2/3", 0.8308], ["Mo", "1b", 0, 0, 0.5], ["O", "3e", 0.5, 0, 0], ["O", "6i", 0.1528, 0.8472, 0.6509]]}}, "notes_on_the_results": {"notes": ["Through its 12 O, Ba1 shares faces with 6 Ba, 6 Yb and 2 Mo, and corners with 12 Ba. Through its 12 O, Ba2 shares faces with 6 Ba, 5 Yb and 3 Mo, and corners with 12 Ba. Through its 6 O, Yb shares faces with 8 Ba, and corners with 3 Yb (Yb–O–Yb 180°) and 3 Mo. Through its 6 O, Mo shares faces with 8 Ba, and corners with 6 Yb.", "The relaxed crystal is itself among the listed phases, one built by analogy with a form of Ba₃Lu₂MoO₉.", "The magnetic order is undecided, since the lowest states are too close to rank with confidence.", "The gap depends on the order: in r²SCAN and on the same k-points, another state, with a net moment of 2.0 μB per formula unit, has a gap that is 0.13 eV narrower.", "In its magnetic order, a distortion shifts atoms by up to 0.05 Å, which is averaged out in the structure that is given.", "Its band edges weren't searched for again with spin–orbit coupling, so its gap with that may be too wide."]}, "run_times": {"relaxation_and_ground_state": ["The learned potential PET-MAD, first guess at the structure, which DFT may not use (15 atoms): 10 s on 4 vCPUs (Intel Xeon).", "Our DFT code, r²SCAN single point, 5 runs (15 atoms): from 8 s (144 k-points, light settings) to 99 s (144 k-points, spin-polarised, light settings) on 4 vCPUs (AMD EPYC), summing to 3.3 min.", "Our DFT code, r²SCAN single point, 5 runs (spin-polarised): from 20 s (30 atoms, 72 k-points, light settings) to 31 s (15 atoms, 525 k-points) on 16 vCPUs, summing to 2.1 min.", "Our DFT code, r²SCAN relaxation (15 atoms, 144 k-points, spin-polarised, 8 steps): 75 s on 16 vCPUs (AMD EPYC).", "Our DFT code, r²SCAN single point, 16 runs (spin-polarised): from 10 s (15 atoms, 100 k-points, light settings) to 1.9 min (60 atoms, 72 k-points, light settings) on 16 vCPUs, summing to 13 min.", "Our DFT code, r²SCAN relaxation, 5 runs (spin-polarised): from 24 s (15 atoms, 84 k-points, 7 steps) to 3.2 min (60 atoms, 72 k-points, 2 steps) on 16 vCPUs, summing to 8.4 min.", "Our DFT code, r²SCAN single point with band energies, 3 runs (60 atoms, spin-polarised): from 95 s (18 k-points, bands at 11 k-points) to 4.3 min (72 k-points, bands at 80 k-points) on 16 vCPUs, summing to 8.5 min.", "Our DFT code, r²SCAN+SOC single point with band energies (60 atoms, 18 k-points, bands at 11 k-points): 2.5 min on 16 vCPUs (AMD EPYC).", "Together these used 9.8 vCPU-hours."]}}